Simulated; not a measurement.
{"material": "Si₀.₇₁₈₇₅Ge₀.₂₈₁₂₅/Si₀.₈₄₃₇₅Ge₀.₁₂₅Sn₀.₀₃₁₂₅ on Si(001)", "family": "junctions of silicon, germanium and tin", "design": {"substrate": "Si", "face": "001", "first": "Si0.71875Ge0.28125", "second": "Si0.84375Ge0.125Sn0.03125"}, "junction": "Si₀.₇₁₈₇₅Ge₀.₂₈₁₂₅/Si₀.₈₄₃₇₅Ge₀.₁₂₅Sn₀.₀₃₁₂₅ on Si(001)", "substrate": "Si", "face": "001", "method": "VASP. Each layer is strained to the substrate's lattice and relaxed in r²SCAN+rVV10. Its band edges are HSE06's, plus the shift that spin–orbit coupling gives the valence edge in r²SCAN. A superlattice of the two, relaxed in r²SCAN, lines them up. An alloy's conduction edge is the centre of its lowest unfolded valley. Its valence edge comes from the centre of its cell's three top levels, split again by the standard three-band formula, with its parents' calculated splitting under this strain and the cell's own strength of spin–orbit coupling.", "check_against_measurements": {"summary": "Against 19 measured junctions on (001), the barrier for holes missed by 0.10 eV on average, which passed narrowly. Most were measured by only one laboratory each, 17 have pure silicon as one side, and only three differ in tin, by up to 10%. The four barriers for electrons all join silicon to alloys with at most 35% germanium, so those in germanium-rich or tin alloys are unchecked, as are junctions of germanium with its tin alloys, the (110) face and the gaps.", "properties": {"barrier for holes": {"bar": "met", "least_change_taken_as_resolved": "0.2 eV"}, "barrier for electrons": {"bar": "missed, with only four measured junctions against the six needed, though those were 0.05 eV off on average", "least_change_taken_as_resolved": "0.2 eV"}}}, "limits": "The atoms are at rest and the interfaces abrupt. Each layer is taken as coherent and uniform, whether or not it could be grown so. This method's gaps are mostly too small, by up to about 0.3 eV in cubic III–V compounds, 0.5 in cubic II–VI ones and 0.9 in ZnO, so it can close a narrow gap that is really open. Against the centre of the top levels in cells of 256 atoms, in r²SCAN without spin–orbit coupling, an alloy's valence edge was mostly within 0.04 eV, but up to 0.12 too low in alloys of very unlike anions, whose highest, partly localised level lay up to 0.18 above it. The small cell also mixes the valleys, so the conduction edge can lie 0.3 eV above the cell's lowest level, and is then uncertain by about 0.1.", "definition": "A barrier is the step in energy that a carrier meets in passing from the first layer into the second, as the mean of the superlattice's two interfaces. For electrons it is the second layer's conduction edge less the first's, and for holes the first layer's valence edge less the second's.", "barriers_eV": {"HSE06": {"electrons": -0.063, "holes": 0.041}, "HSE06 with spin–orbit coupling": {"electrons": -0.063, "holes": 0.042}}, "alignment_as_calculated": "of type II, with electrons in the second layer and holes in the first, whose edges lie 0.85 eV apart, though its smaller barrier is near enough to zero for the method's error to change the type", "first_layer": {"material": "Si0.71875Ge0.28125", "cell": "one special quasirandom structure of 32 atoms", "unstrained_a_by_Vegards_law_A": 5.493, "mean_strain_in_plane_percent": -1.11, "strain_along_growth_axis_percent": 0.62, "mean_tensile_stress_in_plane_GPa": -1.8, "mean_bond_lengths_A": {"Ge–Ge": 2.413, "Si–Ge": 2.383, "Si–Si": 2.345}, "band_gap_eV": {"HSE06": 0.957, "HSE06 with spin–orbit coupling": 0.915}, "HSE06_valleys_above_conduction_edge_eV": {"Δ": [0.0, 0.0, 0.14], "X": [0.11, 0.12, 0.22], "L": [0.84, 0.84, 0.83, 0.84], "Γ": [2.12]}, "splitting_of_top_two_valence_bands_from_its_parents_under_this_strain_eV": 0.059, "small_cells_own_highest_level_above_the_valence_edge_eV": -0.001, "structure_before_relaxing": {"cell_A": [[7.682, 0.0, 0.0], [0.0, 7.682, 0.0], [0.0, 0.0, 11.102]], "symbols": ["Si", "Si", "Si", "Si", "Ge", "Si", "Si", "Ge", "Si", "Si", "Si", "Si", "Si", "Ge", "Si", "Si", "Ge", "Si", "Si", "Si", "Ge", "Ge", "Ge", "Si", "Si", "Si", "Ge", "Si", "Si", "Si", "Ge", "Si"], "positions_A": [[0.0, 0.0, 0.694], [1.92, 0.0, 2.082], [1.92, 1.92, 3.469], [0.0, 1.92, 4.857], [0.0, 0.0, 6.245], [1.92, 0.0, 7.633], [1.92, 1.92, 9.02], [0.0, 1.92, 10.408], [0.0, 3.841, 0.694], [1.92, 3.841, 2.082], [1.92, 5.762, 3.469], [0.0, 5.762, 4.857], [0.0, 3.841, 6.245], [1.92, 3.841, 7.633], [1.92, 5.762, 9.02], [0.0, 5.762, 10.408], [3.841, 0.0, 0.694], [5.762, 0.0, 2.082], [5.762, 1.92, 3.469], [3.841, 1.92, 4.857], [3.841, 0.0, 6.245], [5.762, 0.0, 7.633], [5.762, 1.92, 9.02], [3.841, 1.92, 10.408], [3.841, 3.841, 0.694], [5.762, 3.841, 2.082], [5.762, 5.762, 3.469], [3.841, 5.762, 4.857], [3.841, 3.841, 6.245], [5.762, 3.841, 7.633], [5.762, 5.762, 9.02], [3.841, 5.762, 10.408]]}, "structure_after_relaxing": {"cell_A": [[7.682, 0.0, 0.0], [0.0, 7.682, 0.0], [0.0, 0.0, 11.054]], "symbols": ["Si", "Si", "Si", "Si", "Ge", "Si", "Si", "Ge", "Si", "Si", "Si", "Si", "Si", "Ge", "Si", "Si", "Ge", "Si", "Si", "Si", "Ge", "Ge", "Ge", "Si", "Si", "Si", "Ge", "Si", "Si", "Si", "Ge", "Si"], "positions_A": [[0.007, -0.021, 0.724], [1.901, -0.003, 2.109], [1.917, 1.935, 3.444], [0.004, 1.948, 4.805], [0.039, 0.004, 6.192], [1.925, -0.0, 7.642], [1.941, 1.909, 8.986], [0.03, 1.923, 10.395], [0.013, 3.861, 0.721], [1.923, 3.844, 2.078], [1.92, 5.747, 3.449], [0.027, 5.734, 4.826], [-0.011, 3.838, 6.192], [1.921, 3.841, 7.594], [1.917, 5.773, 9.008], [0.024, 5.757, 10.4], [3.834, 0.003, 0.701], [5.781, 0.02, 2.078], [5.765, 1.928, 3.442], [3.837, 1.945, 4.799], [3.803, -0.0, 6.186], [5.758, -0.005, 7.594], [5.74, 1.959, 8.985], [3.813, 1.948, 10.373], [3.826, 3.839, 0.7], [5.758, 3.822, 2.047], [5.761, 5.755, 3.449], [3.814, 5.737, 4.82], [3.853, 3.841, 6.186], [5.762, 3.846, 7.546], [5.765, 5.723, 9.008], [3.817, 5.735, 10.378]]}}, "second_layer": {"material": "Si0.84375Ge0.125Sn0.03125", "cell": "one special quasirandom structure of 32 atoms", "unstrained_a_by_Vegards_law_A": 5.493, "mean_strain_in_plane_percent": -1.11, "strain_along_growth_axis_percent": 0.72, "mean_tensile_stress_in_plane_GPa": -1.9, "mean_bond_lengths_A": {"Ge–Ge": 2.436, "Si–Ge": 2.383, "Si–Si": 2.348, "Si–Sn": 2.512}, "band_gap_eV": {"HSE06": 0.934, "HSE06 with spin–orbit coupling": 0.894}, "HSE06_valleys_above_conduction_edge_eV": {"Δ": [0.0, 0.0, 0.14], "X": [0.12, 0.1, 0.23], "L": [0.95, 0.95, 0.95, 0.95], "Γ": [2.08]}, "splitting_of_top_two_valence_bands_from_its_parents_under_this_strain_eV": 0.057, "small_cells_own_highest_level_above_the_valence_edge_eV": 0.009, "structure_before_relaxing": {"cell_A": [[7.682, 0.0, 0.0], [0.0, 7.682, 0.0], [0.0, 0.0, 11.102]], "symbols": ["Si", "Si", "Si", "Si", "Si", "Si", "Si", "Si", "Si", "Ge", "Si", "Si", "Si", "Ge", "Si", "Si", "Si", "Si", "Ge", "Si", "Si", "Si", "Si", "Si", "Si", "Ge", "Si", "Sn", "Si", "Si", "Si", "Si"], "positions_A": [[0.0, 0.0, 0.694], [1.92, 0.0, 2.082], [1.92, 1.92, 3.469], [0.0, 1.92, 4.857], [0.0, 0.0, 6.245], [1.92, 0.0, 7.633], [1.92, 1.92, 9.02], [0.0, 1.92, 10.408], [0.0, 3.841, 0.694], [1.92, 3.841, 2.082], [1.92, 5.762, 3.469], [0.0, 5.762, 4.857], [0.0, 3.841, 6.245], [1.92, 3.841, 7.633], [1.92, 5.762, 9.02], [0.0, 5.762, 10.408], [3.841, 0.0, 0.694], [5.762, 0.0, 2.082], [5.762, 1.92, 3.469], [3.841, 1.92, 4.857], [3.841, 0.0, 6.245], [5.762, 0.0, 7.633], [5.762, 1.92, 9.02], [3.841, 1.92, 10.408], [3.841, 3.841, 0.694], [5.762, 3.841, 2.082], [5.762, 5.762, 3.469], [3.841, 5.762, 4.857], [3.841, 3.841, 6.245], [5.762, 3.841, 7.633], [5.762, 5.762, 9.02], [3.841, 5.762, 10.408]]}, "structure_after_relaxing": {"cell_A": [[7.682, 0.0, 0.0], [0.0, 7.682, 0.0], [0.0, 0.0, 11.065]], "symbols": ["Si", "Si", "Si", "Si", "Si", "Si", "Si", "Si", "Si", "Ge", "Si", "Si", "Si", "Ge", "Si", "Si", "Si", "Si", "Ge", "Si", "Si", "Si", "Si", "Si", "Si", "Ge", "Si", "Sn", "Si", "Si", "Si", "Si"], "positions_A": [[0.001, 0.018, 0.665], [1.902, 0.02, 2.049], [1.918, 1.895, 3.483], [0.02, 1.911, 4.866], [0.002, -0.002, 6.236], [1.898, 0.014, 7.642], [1.902, 1.893, 9.032], [-0.003, 1.911, 10.368], [0.005, 3.827, 0.619], [1.903, 3.819, 2.047], [1.808, 5.785, 3.376], [-0.003, 5.773, 4.837], [-0.02, 3.844, 6.205], [1.899, 3.827, 7.64], [1.92, 5.788, 9.007], [-0.0, 5.773, 10.362], [3.841, -0.003, 0.692], [5.781, -0.002, 2.026], [5.761, 1.89, 3.479], [3.819, 1.909, 4.876], [3.837, 0.109, 6.344], [5.782, 0.018, 7.636], [5.782, 1.917, 9.011], [3.845, 1.909, 10.368], [3.836, 3.843, 0.645], [5.779, 3.842, 2.023], [5.876, 5.789, 3.369], [3.846, 5.774, 4.844], [3.862, 3.733, 6.31], [5.783, 3.822, 7.634], [5.762, 5.765, 8.985], [3.841, 5.772, 10.363]]}}, "superlattice_before_relaxing": {"cell_A": [[7.682, 0.0, 0.0], [0.0, 7.682, 0.0], [0.0, 0.0, 33.178]], "symbols": ["Si", "Si", "Si", "Si", "Ge", "Si", "Si", "Ge", "Si", "Si", "Si", "Si", "Si", "Ge", "Si", "Si", "Ge", "Si", "Si", "Si", "Ge", "Ge", "Ge", "Si", "Si", "Si", "Ge", "Si", "Si", "Si", "Ge", "Si", "Si", "Si", "Si", "Si", "Si", "Si", "Si", "Si", "Ge", "Si", "Si", "Si", "Si", "Si", "Ge", "Si", "Si", "Si", "Si", "Si", "Si", "Si", "Si", "Si", "Si", "Ge", "Si", "Si", "Si", "Ge", "Si", "Si", "Si", "Si", "Ge", "Si", "Si", "Si", "Si", "Si", "Si", "Ge", "Si", "Sn", "Si", "Si", "Si", "Si", "Si", "Si", "Si", "Si", "Si", "Ge", "Si", "Si", "Si", "Si", "Ge", "Si", "Si", "Ge", "Si", "Sn"], "positions_A": [[0.007, 7.661, 0.724], [1.901, 7.679, 2.109], [1.917, 1.935, 3.444], [0.004, 1.948, 4.805], [0.039, 0.004, 6.192], [1.925, 7.682, 7.642], [1.941, 1.909, 8.986], [0.03, 1.923, 10.395], [0.013, 3.861, 0.721], [1.923, 3.844, 2.078], [1.92, 5.747, 3.449], [0.027, 5.734, 4.826], [7.671, 3.838, 6.192], [1.921, 3.841, 7.594], [1.917, 5.773, 9.008], [0.024, 5.757, 10.4], [3.834, 0.003, 0.701], [5.781, 0.02, 2.078], [5.765, 1.928, 3.442], [3.837, 1.945, 4.799], [3.803, 7.682, 6.186], [5.758, 7.677, 7.594], [5.74, 1.959, 8.985], [3.813, 1.948, 10.373], [3.826, 3.839, 0.7], [5.758, 3.822, 2.047], [5.761, 5.755, 3.449], [3.814, 5.737, 4.82], [3.853, 3.841, 6.186], [5.762, 3.846, 7.546], [5.765, 5.723, 9.008], [3.817, 5.735, 10.378], [0.007, 7.661, 11.777], [1.901, 7.679, 13.162], [1.917, 1.935, 14.497], [0.004, 1.948, 15.859], [0.013, 3.861, 11.775], [1.923, 3.844, 13.131], [1.92, 5.747, 14.503], [0.027, 5.734, 15.879], [3.834, 0.003, 11.755], [5.781, 0.02, 13.132], [5.765, 1.928, 14.496], [3.837, 1.945, 15.853], [3.826, 3.839, 11.754], [5.758, 3.822, 13.101], [5.761, 5.755, 14.503], [3.814, 5.737, 15.874], [0.001, 0.018, 17.246], [1.902, 0.02, 18.63], [1.918, 1.895, 20.063], [0.02, 1.911, 21.447], [0.002, 7.68, 22.816], [1.898, 0.014, 24.223], [1.902, 1.893, 25.612], [7.68, 1.911, 26.948], [0.005, 3.827, 17.2], [1.903, 3.819, 18.627], [1.808, 5.785, 19.956], [7.679, 5.773, 21.417], [7.662, 3.844, 22.786], [1.899, 3.827, 24.221], [1.92, 5.788, 25.587], [7.682, 5.773, 26.943], [3.841, 7.679, 17.272], [5.781, 7.68, 18.606], [5.761, 1.89, 20.059], [3.819, 1.909, 21.456], [3.837, 0.109, 22.925], [5.782, 0.018, 24.217], [5.782, 1.917, 25.592], [3.845, 1.909, 26.949], [3.836, 3.843, 17.225], [5.779, 3.842, 18.604], [5.876, 5.789, 19.949], [3.846, 5.774, 21.425], [3.862, 3.733, 22.89], [5.783, 3.822, 24.214], [5.762, 5.765, 25.566], [3.841, 5.772, 26.944], [0.001, 0.018, 28.311], [1.902, 0.02, 29.694], [1.918, 1.895, 31.128], [0.02, 1.911, 32.512], [0.005, 3.827, 28.265], [1.903, 3.819, 29.692], [1.808, 5.785, 31.021], [7.679, 5.773, 32.482], [3.841, 7.679, 28.337], [5.781, 7.68, 29.671], [5.761, 1.89, 31.124], [3.819, 1.909, 32.521], [3.836, 3.843, 28.29], [5.779, 3.842, 29.668], [5.876, 5.789, 31.014], [3.846, 5.774, 32.49]]}, "superlattice_after_relaxing": {"cell_A": [[7.682, 0.0, 0.0], [0.0, 7.682, 0.0], [0.0, 0.0, 33.178]], "symbols": ["Si", "Si", "Si", "Si", "Ge", "Si", "Si", "Ge", "Si", "Si", "Si", "Si", "Si", "Ge", "Si", "Si", "Ge", "Si", "Si", "Si", "Ge", "Ge", "Ge", "Si", "Si", "Si", "Ge", "Si", "Si", "Si", "Ge", "Si", "Si", "Si", "Si", "Si", "Si", "Si", "Si", "Si", "Ge", "Si", "Si", "Si", "Si", "Si", "Ge", "Si", "Si", "Si", "Si", "Si", "Si", "Si", "Si", "Si", "Si", "Ge", "Si", "Si", "Si", "Ge", "Si", "Si", "Si", "Si", "Ge", "Si", "Si", "Si", "Si", "Si", "Si", "Ge", "Si", "Sn", "Si", "Si", "Si", "Si", "Si", "Si", "Si", "Si", "Si", "Ge", "Si", "Si", "Si", "Si", "Ge", "Si", "Si", "Ge", "Si", "Sn"], "positions_A": [[0.01, 7.687, 0.689], [1.868, 7.697, 2.136], [1.883, 1.94, 3.48], [0.007, 1.951, 4.868], [0.041, -0.01, 6.218], [1.931, 7.675, 7.657], [1.943, 1.91, 8.996], [0.03, 1.928, 10.407], [0.006, 3.837, 0.658], [1.892, 3.82, 2.075], [1.911, 5.738, 3.439], [0.026, 5.729, 4.83], [7.671, 3.85, 6.22], [1.927, 3.847, 7.607], [1.921, 5.771, 9.025], [0.025, 5.752, 10.414], [3.829, 0.115, 0.809], [5.812, 0.047, 2.1], [5.8, 1.928, 3.489], [3.835, 1.947, 4.8], [3.801, 7.678, 6.185], [5.752, 7.672, 7.608], [5.738, 1.962, 8.993], [3.812, 1.952, 10.385], [3.835, 3.723, 0.777], [5.79, 3.789, 2.061], [5.769, 5.751, 3.435], [3.813, 5.733, 4.806], [3.852, 3.844, 6.186], [5.756, 3.851, 7.556], [5.761, 5.719, 9.025], [3.816, 5.73, 10.391], [0.005, 7.659, 11.783], [1.906, 7.675, 13.155], [1.93, 1.915, 14.5], [-0.0, 1.917, 15.823], [0.017, 3.862, 11.801], [1.929, 3.847, 13.163], [1.924, 5.767, 14.523], [0.03, 5.766, 15.902], [3.836, -0.0, 11.753], [5.776, 0.014, 13.133], [5.752, 1.92, 14.489], [3.841, 1.91, 15.877], [3.823, 3.842, 11.772], [5.752, 3.827, 13.119], [5.758, 5.762, 14.526], [3.811, 5.771, 15.911], [0.01, 0.037, 17.221], [1.895, 0.032, 18.628], [1.916, 1.893, 20.072], [0.016, 1.91, 21.446], [0.001, 7.679, 22.809], [1.9, 0.013, 24.21], [1.905, 1.893, 25.598], [7.679, 1.91, 26.93], [0.01, 3.807, 17.189], [1.898, 3.803, 18.628], [1.801, 5.785, 19.939], [7.678, 5.774, 21.406], [7.66, 3.846, 22.777], [1.901, 3.83, 24.208], [1.921, 5.791, 25.576], [7.68, 5.777, 26.926], [3.832, 7.688, 17.275], [5.787, 7.686, 18.587], [5.763, 1.887, 20.052], [3.822, 1.907, 21.451], [3.837, 0.104, 22.911], [5.78, 0.016, 24.205], [5.78, 1.917, 25.576], [3.846, 1.911, 26.937], [3.831, 3.835, 17.231], [5.784, 3.836, 18.593], [5.882, 5.792, 19.928], [3.846, 5.775, 21.4], [3.864, 3.738, 22.875], [5.781, 3.825, 24.202], [5.761, 5.766, 25.553], [3.843, 5.774, 26.93], [-0.002, 0.018, 28.297], [1.903, 0.019, 29.673], [1.915, 1.899, 31.094], [0.03, 1.911, 32.49], [0.004, 3.829, 28.24], [1.898, 3.826, 29.668], [1.806, 5.788, 31.005], [7.684, 5.774, 32.474], [3.844, 7.679, 28.323], [5.78, 7.681, 29.664], [5.763, 1.898, 31.111], [3.807, 1.932, 32.485], [3.838, 3.847, 28.276], [5.785, 3.846, 29.649], [5.881, 5.787, 31.005], [3.844, 5.749, 32.471]]}, "run_times": ["r²SCAN+rVV10 relaxation of a strained layer in VASP, 2 runs (32 atoms): 1,118 to 1,381 s each on 16 vCPUs (AMD EPYC).", "r²SCAN and HSE06 levels of a strained layer in VASP, 2 runs (32 atoms): 554 to 746 s each on 16 vCPUs (AMD EPYC).", "r²SCAN levels of a strained layer, without and with spin–orbit coupling, in VASP, 2 runs (32 atoms): 373 to 443 s each on 16 vCPUs (AMD EPYC).", "r²SCAN relaxation of the superlattice in VASP (96 atoms): 5,471 s on 60 vCPUs (AMD EPYC)."]}